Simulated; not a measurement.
{"material": "Sb(0001) on TaSi₂(0001) (C40 structure)", "family": "metal films on silicides and a germanide", "design": {"metal": "Sb(0001)", "substrate": "TaSi2(0001)"}, "interface": "Sb(0001) on TaSi₂(0001) (C40 structure)", "metal_structure": "α-arsenic", "model": "A clean film on a clean face, at 0 K. It is strained to a common cell with at least six of its atoms to a layer, and never to a smaller one or a multiple of that, even where the two lattices match, so it usually meets the face at many different sites. The work of adhesion is the work to part them, or twice the metal's surface energy if that is less. The contact angle follows from it by the Young–Dupré equation.", "method": "r²SCAN+rVV10 with PAW at 450 eV, in the DFT code. The learned potential PET-MAD searched for the face's reconstruction and the film's placing, and DFT relaxed the lowest that it found, with the ceramic's lower half held and the film's outer layers rigid. There is no dipole correction. The metal's surface energy is for the film's own strain, by r²SCAN+rVV10, with its own PAW datasets and a smooth cutoff centred on 300 eV. The crystal was strained in the plane as the film is, and its planes' spacing was relaxed. A slab of eight such planes, with one cell in the plane and so no room to reconstruct, was relaxed, and counted from that crystal. With no strain that method gives 0.29 J/m², against 0.30 at 450 eV in the DFT code. Each material's crystal, the ceramic's surface energy and an insulator's band edges were calculated once beforehand, and aren't among this design's timed runs. The crystals and edges are from the DFT code, and a surface energy whose method isn't given above is from the DFT code.", "check_against_measurements": {"summary": "No measurement of wetting was found for these crystals, so the values are unchecked. On insulating oxides and halides, the same method's changes were 0.73 J/m² off, against 0.84 for predicting none.", "properties": {}}, "caution": "Some of these results are doubtful; see the notes after them.", "work_of_adhesion_J_per_m2": 0.48, "work_to_part_J_per_m2": 1.15, "work_to_part_before_sides_relax_J_per_m2": 1.55, "work_to_part_by_PET_MAD_J_per_m2": 0.87, "given_back_as_sides_relax_J_per_m2": {"film": 0.25, "ceramic": 0.15}, "contact_angle_degrees": 0, "metal_surface_energy_J_per_m2": 0.24, "ceramic_surface_energy_mean_of_both_faces_J_per_m2": 2.76, "first_layer_above_highest_ceramic_atom_angstrom": 2.41, "first_layer_to_nearest_ceramic_atom": {"Sb–Ta": {"least_angstrom": 2.77, "mean_angstrom": 3.11, "film_atoms": 9, "film_atoms_near_the_least": 7, "near_means_within_angstrom": 0.35}, "Sb–Si": {"least_angstrom": 2.62, "mean_angstrom": 2.97, "film_atoms": 9, "film_atoms_near_the_least": 5, "near_means_within_angstrom": 0.35}}, "in_the_top_angstrom_of_a_cell_of_the_bare_face": "2 Si and 1 Ta", "area_angstrom2": 137.7, "film_principal_strains": [-0.0287, -0.0287], "angle_as_laid_between_film_shortest_in_plane_bond_and_face_shortest_repeat_degrees": 19.1, "k_mesh": [3, 3, 1], "crystals": ["TaSi₂ is indexed in P6422, with a = 4.767 Å, c = 6.556 Å, as DFT relaxed it. It started from the Crystallography Open Database's entry 1532207, which PET-MAD relaxed first.", "Sb is indexed in R-3m, with a = 4.328 Å, c = 11.344 Å, as DFT relaxed it. It started from the Crystallography Open Database's entry 9009655, which PET-MAD relaxed first."], "structure_relaxed_by_PET_MAD": {"cell_angstrom": [[-11.916, 4.128, 0.0], [2.383, -12.384, 0.0], [0.0, 0.0, 34.08]], "elements": ["Ta", "Ta", "Ta", "Ta", "Ta", "Ta", "Ta", "Si", "Si", "Si", "Si", "Si", "Si", "Si", "Si", "Si", "Si", "Si", "Si", "Si", "Si", "Ta", "Ta", "Ta", "Ta", "Ta", "Ta", "Ta", "Si", "Si", "Si", "Si", "Si", "Si", "Si", "Si", "Si", "Si", "Si", "Si", "Si", "Si", "Ta", "Ta", "Ta", "Ta", "Ta", "Ta", "Ta", "Si", "Si", "Si", "Si", "Si", "Si", "Si", "Si", "Si", "Si", "Si", "Si", "Si", "Si", "Ta", "Ta", "Ta", "Ta", "Ta", "Ta", "Ta", "Si", "Si", "Si", "Si", "Si", "Si", "Si", "Si", "Si", "Si", "Si", "Si", "Si", "Si", "Ta", "Ta", "Ta", "Ta", "Ta", "Ta", "Ta", "Si", "Si", "Si", "Si", "Si", "Si", "Si", "Si", "Si", "Si", "Si", "Si", "Si", "Si", "Ta", "Ta", "Ta", "Ta", "Ta", "Ta", "Ta", "Si", "Si", "Si", "Si", "Si", "Si", "Si", "Si", "Si", "Si", "Si", "Si", "Si", "Si", "Sb", "Sb", "Sb", "Sb", "Sb", "Sb", "Sb", "Sb", "Sb", "Sb", "Sb", "Sb", "Sb", "Sb", "Sb", "Sb", "Sb", "Sb", "Sb", "Sb", "Sb", "Sb", "Sb", "Sb", "Sb", "Sb", "Sb", "Sb", "Sb", "Sb", "Sb", "Sb", "Sb", "Sb", "Sb", "Sb", "Sb", "Sb", "Sb", "Sb", "Sb", "Sb", "Sb", "Sb", "Sb", "Sb", "Sb", "Sb", "Sb", "Sb", "Sb", "Sb", "Sb", "Sb"], "positions_angstrom": [[-2.382, -8.255, 5.676], [-4.765, -4.127, 5.676], [-7.148, 0.001, 5.676], [-9.532, -4.127, 5.676], [0.001, -4.127, 5.676], [-2.382, 0.001, 5.676], [-7.148, -8.255, 5.676], [-4.745, -6.844, 5.501], [-7.128, -2.716, 5.501], [-9.512, 1.412, 5.501], [0.022, -6.844, 5.501], [-2.362, -2.716, 5.501], [-4.745, 1.412, 5.501], [-9.512, -6.844, 5.501], [-2.402, -5.54, 5.5], [-4.785, -1.412, 5.5], [-4.785, -9.668, 5.5], [-9.552, -1.412, 5.5], [-0.019, -1.412, 5.5], [-0.019, -9.668, 5.5], [-7.168, -5.54, 5.5], [-5.958, -6.192, 7.782], [-8.341, -2.064, 7.782], [-10.724, 2.064, 7.782], [-1.191, -6.192, 7.782], [-3.574, -2.064, 7.782], [-5.958, 2.064, 7.782], [1.192, -10.32, 7.782], [-3.506, -4.773, 7.76], [-5.889, -0.645, 7.76], [-5.889, -8.901, 7.76], [-10.656, -0.645, 7.76], [-1.122, -0.645, 7.76], [-1.122, -8.901, 7.76], [-8.272, -4.773, 7.76], [-3.643, -7.611, 7.76], [-6.026, -3.483, 7.76], [-8.41, 0.645, 7.76], [1.124, -7.611, 7.76], [-1.26, -3.483, 7.76], [-3.643, 0.645, 7.76], [-8.41, -7.611, 7.76], [-3.575, -6.192, 9.962], [-5.958, -2.064, 9.962], [-8.342, 2.064, 9.962], [1.192, -6.192, 9.962], [-1.192, -2.064, 9.962], [-1.192, -10.32, 9.962], [-8.342, -6.192, 9.962], [-1.134, -7.601, 9.962], [-3.518, -3.473, 9.962], [-5.901, 0.655, 9.962], [-8.284, -3.473, 9.962], [-10.668, 0.655, 9.962], [1.249, -11.729, 9.962], [-5.901, -7.601, 9.962], [-6.015, -4.783, 9.962], [-8.399, -0.655, 9.962], [-10.782, 3.473, 9.962], [-1.249, -4.783, 9.962], [-3.632, -0.655, 9.962], [-3.632, -8.911, 9.962], [1.134, -8.911, 9.962], [-2.386, -8.252, 12.149], [-4.768, -4.125, 12.152], [-7.15, 0.002, 12.161], [-9.532, -4.131, 12.155], [-0.005, -4.128, 12.153], [-2.382, -0.004, 12.15], [-7.152, -8.255, 12.162], [-4.767, -6.935, 12.147], [-7.145, -2.81, 12.155], [-9.533, 1.318, 12.154], [0.01, -6.942, 12.148], [-2.386, -2.807, 12.165], [-4.764, 1.314, 12.137], [-9.52, -6.948, 12.144], [-2.385, -5.439, 12.147], [-4.771, -1.317, 12.168], [-4.784, -9.562, 12.15], [-9.532, -1.316, 12.151], [-0.001, -1.321, 12.157], [-0.005, -9.57, 12.139], [-7.152, -5.44, 12.146], [-5.954, -6.166, 14.31], [-8.338, -2.056, 14.326], [-10.728, 2.048, 14.336], [-1.178, -6.189, 14.311], [-3.578, -2.06, 14.369], [-3.574, -10.298, 14.286], [1.19, -10.34, 14.281], [-3.513, -4.788, 14.325], [-5.909, -0.634, 14.36], [-5.898, -8.88, 14.36], [-10.662, -0.673, 14.319], [-1.137, -0.667, 14.338], [-1.129, -8.897, 14.319], [-8.279, -4.79, 14.337], [-3.63, -7.579, 14.33], [-6.016, -3.456, 14.343], [-8.396, 0.688, 14.342], [1.145, -7.612, 14.34], [-1.247, -3.475, 14.348], [-3.64, 0.671, 14.308], [-8.402, -7.611, 14.349], [-3.538, -6.19, 16.472], [-5.98, -2.026, 16.494], [-8.324, 2.114, 16.496], [-10.685, -2.104, 16.476], [-1.199, -2.066, 16.477], [-1.194, -10.303, 16.454], [-8.377, -6.214, 16.481], [-1.136, -7.625, 16.544], [-3.629, -3.554, 16.523], [-5.976, 0.734, 16.556], [-8.321, -3.518, 16.525], [-10.706, 0.586, 16.548], [1.129, -11.749, 16.52], [-5.965, -7.524, 16.55], [-5.96, -4.748, 16.575], [-8.361, -0.597, 16.529], [-10.698, 3.474, 16.543], [-1.123, -4.765, 16.53], [-3.631, -0.548, 16.532], [-3.524, -8.868, 16.496], [1.198, -8.95, 16.507], [-13.262, -6.124, 19.223], [-15.004, 2.108, 18.854], [-9.177, -7.026, 19.096], [-14.454, -2.027, 19.133], [-10.952, 0.896, 19.19], [-17.37, -5.03, 19.145], [-10.237, -2.966, 19.17], [-18.636, 3.175, 19.126], [-18.108, -0.727, 19.324], [-10.908, -5.367, 20.684], [-12.546, 2.936, 20.404], [-18.805, -3.074, 20.86], [-12.037, -1.364, 20.682], [-20.357, 5.035, 20.681], [-15.002, -4.39, 20.704], [-19.741, 1.156, 20.845], [-16.37, 3.949, 20.779], [-15.736, -0.06, 20.827], [-18.118, 5.805, 23.288], [-17.324, 1.677, 23.288], [-14.146, 4.429, 23.288], [-16.529, -2.451, 23.288], [-13.352, 0.301, 23.288], [-10.174, 3.053, 23.288], [-12.557, -3.827, 23.288], [-9.379, -1.075, 23.288], [-8.585, -5.203, 23.288], [-13.352, -6.121, 24.798], [-14.94, 2.135, 24.798], [-9.379, -7.497, 24.798], [-14.146, -1.993, 24.798], [-10.968, 0.759, 24.798], [-17.324, -4.745, 24.798], [-10.174, -3.369, 24.798], [-18.913, 3.511, 24.798], [-18.118, -0.617, 24.798], [-10.968, -5.662, 27.07], [-12.557, 2.594, 27.07], [-18.913, -2.91, 27.07], [-11.763, -1.534, 27.07], [-20.502, 5.346, 27.07], [-14.94, -4.286, 27.07], [-19.707, 1.218, 27.07], [-16.529, 3.97, 27.07], [-15.735, -0.158, 27.07], [-18.118, 5.805, 28.58], [-17.324, 1.677, 28.58], [-14.146, 4.429, 28.58], [-16.529, -2.451, 28.58], [-13.352, 0.301, 28.58], [-10.174, 3.053, 28.58], [-12.557, -3.827, 28.58], [-9.379, -1.075, 28.58], [-8.585, -5.203, 28.58]]}, "structure_relaxed_by_DFT": {"cell_angstrom": [[-11.916, 4.128, 0.0], [2.383, -12.384, 0.0], [0.0, 0.0, 34.08]], "elements": ["Ta", "Ta", "Ta", "Ta", "Ta", "Ta", "Ta", "Si", "Si", "Si", "Si", "Si", "Si", "Si", "Si", "Si", "Si", "Si", "Si", "Si", "Si", "Ta", "Ta", "Ta", "Ta", "Ta", "Ta", "Ta", "Si", "Si", "Si", "Si", "Si", "Si", "Si", "Si", "Si", "Si", "Si", "Si", "Si", "Si", "Ta", "Ta", "Ta", "Ta", "Ta", "Ta", "Ta", "Si", "Si", "Si", "Si", "Si", "Si", "Si", "Si", "Si", "Si", "Si", "Si", "Si", "Si", "Ta", "Ta", "Ta", "Ta", "Ta", "Ta", "Ta", "Si", "Si", "Si", "Si", "Si", "Si", "Si", "Si", "Si", "Si", "Si", "Si", "Si", "Si", "Ta", "Ta", "Ta", "Ta", "Ta", "Ta", "Ta", "Si", "Si", "Si", "Si", "Si", "Si", "Si", "Si", "Si", "Si", "Si", "Si", "Si", "Si", "Ta", "Ta", "Ta", "Ta", "Ta", "Ta", "Ta", "Si", "Si", "Si", "Si", "Si", "Si", "Si", "Si", "Si", "Si", "Si", "Si", "Si", "Si", "Sb", "Sb", "Sb", "Sb", "Sb", "Sb", "Sb", "Sb", "Sb", "Sb", "Sb", "Sb", "Sb", "Sb", "Sb", "Sb", "Sb", "Sb", "Sb", "Sb", "Sb", "Sb", "Sb", "Sb", "Sb", "Sb", "Sb", "Sb", "Sb", "Sb", "Sb", "Sb", "Sb", "Sb", "Sb", "Sb", "Sb", "Sb", "Sb", "Sb", "Sb", "Sb", "Sb", "Sb", "Sb", "Sb", "Sb", "Sb", "Sb", "Sb", "Sb", "Sb", "Sb", "Sb"], "positions_angstrom": [[-2.382, -8.255, 5.676], [-4.765, -4.127, 5.676], [-7.148, 0.001, 5.676], [-9.532, -4.127, 5.676], [0.001, -4.127, 5.676], [-2.382, 0.001, 5.676], [-7.148, -8.255, 5.676], [-4.745, -6.844, 5.501], [-7.128, -2.716, 5.501], [-9.512, 1.412, 5.501], [0.022, -6.844, 5.501], [-2.362, -2.716, 5.501], [-4.745, 1.412, 5.501], [-9.512, -6.844, 5.501], [-2.402, -5.54, 5.5], [-4.785, -1.412, 5.5], [-4.785, -9.668, 5.5], [-9.552, -1.412, 5.5], [-0.019, -1.412, 5.5], [-0.019, -9.668, 5.5], [-7.168, -5.54, 5.5], [-5.958, -6.192, 7.782], [-8.341, -2.064, 7.782], [-10.724, 2.064, 7.782], [-1.191, -6.192, 7.782], [-3.574, -2.064, 7.782], [-5.958, 2.064, 7.782], [1.192, -10.32, 7.782], [-3.506, -4.773, 7.76], [-5.889, -0.645, 7.76], [-5.889, -8.901, 7.76], [-10.656, -0.645, 7.76], [-1.122, -0.645, 7.76], [-1.122, -8.901, 7.76], [-8.272, -4.773, 7.76], [-3.643, -7.611, 7.76], [-6.026, -3.483, 7.76], [-8.41, 0.645, 7.76], [1.124, -7.611, 7.76], [-1.26, -3.483, 7.76], [-3.643, 0.645, 7.76], [-8.41, -7.611, 7.76], [-3.575, -6.192, 9.962], [-5.958, -2.064, 9.962], [-8.342, 2.064, 9.962], [1.192, -6.192, 9.962], [-1.192, -2.064, 9.962], [-1.192, -10.32, 9.962], [-8.342, -6.192, 9.962], [-1.134, -7.601, 9.962], [-3.518, -3.473, 9.962], [-5.901, 0.655, 9.962], [-8.284, -3.473, 9.962], [-10.668, 0.655, 9.962], [1.249, -11.729, 9.962], [-5.901, -7.601, 9.962], [-6.015, -4.783, 9.962], [-8.399, -0.655, 9.962], [-10.782, 3.473, 9.962], [-1.249, -4.783, 9.962], [-3.632, -0.655, 9.962], [-3.632, -8.911, 9.962], [1.134, -8.911, 9.962], [-2.384, -8.257, 12.14], [-4.768, -4.132, 12.146], [-7.152, 0.0, 12.158], [-9.532, -4.133, 12.141], [0.0, -4.129, 12.156], [-2.374, -0.015, 12.149], [-7.145, -8.261, 12.158], [-4.759, -6.945, 12.151], [-7.142, -2.817, 12.161], [-9.536, 1.32, 12.174], [0.006, -6.942, 12.153], [-2.377, -2.818, 12.162], [-4.766, 1.307, 12.128], [-9.518, -6.965, 12.138], [-2.37, -5.451, 12.147], [-4.779, -1.315, 12.164], [-4.787, -9.564, 12.153], [-9.533, -1.315, 12.156], [0.004, -1.33, 12.177], [-0.006, -9.563, 12.132], [-7.148, -5.448, 12.143], [-5.95, -6.173, 14.32], [-8.34, -2.066, 14.35], [-10.732, 2.038, 14.404], [-1.184, -6.193, 14.358], [-3.576, -2.06, 14.354], [-3.568, -10.311, 14.291], [1.193, -10.341, 14.269], [-3.512, -4.825, 14.295], [-5.891, -0.632, 14.376], [-5.891, -8.888, 14.383], [-10.66, -0.68, 14.329], [-1.13, -0.668, 14.396], [-1.116, -8.901, 14.321], [-8.27, -4.801, 14.312], [-3.638, -7.622, 14.344], [-6.027, -3.467, 14.348], [-8.397, 0.675, 14.36], [1.131, -7.639, 14.337], [-1.244, -3.462, 14.377], [-3.644, 0.696, 14.288], [-8.414, -7.628, 14.349], [-3.544, -6.201, 16.448], [-5.964, -2.04, 16.491], [-8.305, 2.105, 16.514], [-10.657, -2.132, 16.444], [-1.31, -2.041, 16.588], [-1.172, -10.293, 16.443], [-8.376, -6.216, 16.447], [-1.117, -7.628, 16.606], [-3.6, -3.628, 16.436], [-5.935, 0.768, 16.62], [-8.282, -3.578, 16.526], [-10.638, 0.511, 16.64], [1.142, -11.678, 16.566], [-5.956, -7.464, 16.642], [-5.956, -4.77, 16.662], [-8.333, -0.6, 16.585], [-10.617, 3.506, 16.61], [-1.091, -4.721, 16.565], [-3.588, -0.506, 16.468], [-3.512, -8.954, 16.546], [1.194, -8.97, 16.511], [-13.174, -6.076, 19.227], [-15.7, 2.045, 18.584], [-9.063, -6.907, 19.045], [-14.194, -1.976, 19.02], [-10.713, 1.04, 19.202], [-17.264, -4.751, 19.064], [-10.115, -2.922, 19.127], [-18.769, 3.566, 18.99], [-18.103, -0.63, 19.361], [-10.807, -5.287, 20.641], [-12.748, 2.935, 19.418], [-18.799, -2.949, 20.896], [-11.832, -1.228, 20.653], [-20.297, 5.417, 20.865], [-14.879, -4.27, 20.647], [-19.624, 1.388, 20.768], [-16.325, 4.013, 20.738], [-15.656, -0.049, 20.693], [-18.013, 5.884, 23.114], [-17.218, 1.756, 23.114], [-14.041, 4.508, 23.114], [-16.424, -2.372, 23.114], [-13.246, 0.38, 23.114], [-10.068, 3.132, 23.114], [-12.452, -3.748, 23.114], [-9.274, -0.996, 23.114], [-8.48, -5.124, 23.114], [-13.246, -6.041, 24.624], [-14.835, 2.215, 24.624], [-9.274, -7.417, 24.624], [-14.041, -1.913, 24.624], [-10.863, 0.839, 24.624], [-17.218, -4.665, 24.624], [-10.068, -3.289, 24.624], [-18.807, 3.591, 24.624], [-18.013, -0.537, 24.624], [-10.863, -5.583, 26.895], [-12.452, 2.673, 26.895], [-18.807, -2.831, 26.895], [-11.657, -1.455, 26.895], [-20.396, 5.425, 26.895], [-14.835, -4.207, 26.895], [-19.602, 1.297, 26.895], [-16.424, 4.049, 26.895], [-15.63, -0.079, 26.895], [-18.013, 5.884, 28.406], [-17.218, 1.756, 28.406], [-14.041, 4.508, 28.406], [-16.424, -2.372, 28.406], [-13.246, 0.38, 28.406], [-10.068, 3.132, 28.406], [-12.452, -3.748, 28.406], [-9.274, -0.996, 28.406], [-8.48, -5.124, 28.406]]}, "work_of_adhesion_is_capped": "The calculated work to part is larger than the metal's own work of cohesion, so the work of adhesion is the latter. The work to part is the interface's, and a margin of under about 0.1 J/m² doesn't settle which would break first.", "notes_on_the_results": {"warnings": ["To fit the cell, the film's area is reduced by over 5%. The metal's surface energy is that strained film's. The comparison with measurements used unstrained ones, so it doesn't test this one.", "The work to part, the contact angle and any cap on the work of adhesion are the strained film's too. A thick film or a drop would shed the strain, and its values would need a less strained cell."]}, "run_times": ["search of a film's placings with PET-MAD (180 atoms): 157 s on 16 vCPUs (AMD EPYC).", "r²SCAN+rVV10 relaxation of a slab (180 atoms): 1,242 s on 60 vCPUs (AMD EPYC).", "r²SCAN+rVV10 relaxation of a slab, 4 runs (54 to 126 atoms): 39 to 1,799 s each on 16 vCPUs (AMD EPYC, Intel Xeon).", "r²SCAN+rVV10 relaxation of a metal's crystal and slab, 2 runs (2 to 8 atoms): 26 to 34 s each on 16 vCPUs (AMD EPYC, Intel Xeon)."]}